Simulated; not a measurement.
{"formula": "C11H12ClFN2O2", "space_group": "P-1", "property": "effective masses", "method": {"name": "r²SCAN+rVV10 without spin–orbit coupling or phonons, as the bare bands' conductivity masses, averaged over each edge's carriers at 300 K", "program": "The DFT code and BoltzTraP2 26.3.1"}, "notes": ["A carrier's mass is the harmonic mean over directions.", "The distance to the next band is the least at one k-point, among the states within 0.1 eV of the edge.", "Values are capped at 50 mₑ. A heavier mass is only rough, and the interpolation's noise can make it far too light.", "Coordinates of k are in the reciprocal axes of the conventional cell.", "The remaining notes are on the crystal's structure and ground state.", "In a crystal of molecules, the gap in r²SCAN+rVV10 was typically 35 to 45% narrower than by G₀W₀ in our tests."], "structure": {"cell": {"a": 7.153, "b": 7.394, "c": 11.336, "alpha": 72.03, "beta": 84.59, "gamma": 71.76}, "sites": [["C", "2i", 0.0116, 0.1155, 0.1424], ["C", "2i", 0.0201, 0.2396, 0.3254], ["C", "2i", 0.0422, 0.7215, 0.7973], ["C", "2i", 0.0408, 0.6077, 0.617], ["C", "2i", 0.1557, 0.5299, 0.8563], ["C", "2i", 0.1557, 0.4182, 0.6794], ["C", "2i", 0.2129, 0.3769, 0.8011], ["C", "2i", 0.3557, 0.5075, 0.206], ["C", "2i", 0.3978, 0.5203, 0.3304], ["C", "2i", 0.4438, 0.8062, 0.6633], ["C", "2i", 0.4609, 0.2912, 0.2099], ["H", "2i", -0.0013, 0.642, 0.5214], ["H", "2i", 0.044, 0.8314, 0.9522], ["H", "2i", 0.0487, 1.005, 0.8045], ["H", "2i", 0.1715, 0.0503, 0.1389], ["H", "2i", 0.1829, 0.9447, 0.3471], ["H", "2i", 0.189, 0.0314, 0.4717], ["H", "2i", 0.2046, 0.3001, 0.6357], ["H", "2i", 0.1965, 0.5496, 0.1942], ["H", "2i", 0.3616, 0.2111, 0.2], ["H", "2i", 0.409, 0.6162, 0.1335], ["H", "2i", 0.4257, 0.7248, 0.8607], ["H", "2i", 0.4412, 0.6866, 0.5141], ["O", "2i", 0.3408, 0.9768, 0.6209], ["O", "2i", 0.3466, 0.6675, 0.3671], ["N", "2i", 0.1378, 0.0569, 0.3859], ["N", "2i", 0.4932, 0.6645, 0.6004], ["Cl", "2i", 0.3588, 0.1436, 0.883], ["F", "2i", 0.2177, 0.4891, 0.9732]], "relaxed_in": "r²SCAN+rVV10", "starting_structure": "a measured one from the Crystallography Open Database"}, "values": {"electron_mass_mₑ": 6.3, "electron_masses_by_direction_mₑ": {"at 9° from b": 3.1, "at 9° from the normal to the ab plane": 11, "at 2° from the normal to the bc plane": 18}, "electron_density_of_states_mass_mₑ": 7.3, "effective_density_of_conduction_states_at_300_K_per_cm3": 5e+20, "conduction_bottom_at": "near k = (−0.13, 0.07, 0.17)", "distance_to_the_next_conduction_band_eV": 0.01, "hole_mass_mₑ": 7.2, "hole_masses_by_direction_mₑ": {"at 12° from [1−10]": 3.0, "at 17° from [10−1]": 15, "at 18° from [110]": "over 50"}, "hole_density_of_states_mass_mₑ": 9.6, "effective_density_of_valence_states_at_300_K_per_cm3": 7.5e+20, "valence_top_at": "zone-boundary point k = (0.5, 0, 0)", "distance_to_the_next_valence_band_eV": 0.04}, "ground_state": {"method": "r²SCAN+rVV10", "program": "dft", "energy_above_hull_meV_per_atom": 235, "magnetic_order": "none"}, "notes_on_the_results": {"notes": ["Holes, whose edge lies at the zone-boundary point k = (0.5, 0, 0): 2.95 mₑ at 12° from [1−10], 14.8 at 17° from [10−1] and 120 at 18° from [110], with a harmonic mean of 7.23. Their density-of-states mass, with all bands and valleys, is 9.62 mₑ. At the edge's own wavevector, the next band lies 0.13 eV lower. Among the states within 0.1 eV of the edge, that vertical distance falls to about 0.04 eV.", "The remaining notes are on the crystal's structure and ground state.", "Its volume ends 6% smaller than in the measured structure from which it began. The calculation leaves out thermal and zero-point expansion."], "on_the_method": {"known_error": "We have no test on crystals of molecules or on bands as narrow as its electrons' and holes', whose masses depend strongly on the functional, and whose real carriers often hop as small polarons."}}, "run_times": {"this_property": ["r²SCAN+rVV10 single point with band energies, 5 runs (58 atoms, 18 k-points): from 16 s (bands at 2 k-points) to 69 s (bands at 320 k-points) on 16 vCPUs, summing to 3.6 min.", "BoltzTraP2, band interpolation and Boltzmann transport (58 atoms, 4 bands, 324 irreducible k-points): 2 s on 4 vCPUs (Intel Xeon).", "Together these used 58 vCPU-minutes."]}}